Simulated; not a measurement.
{"formula": "C8H10F3N3O3", "space_group": "P-1", "property": "orbital make-up of the electronic states", "method": {"name": "r²SCAN+rVV10, with Löwdin's projections of the states", "program": "our DFT code", "known_error": "In our tests on 61 crystals, our DFT code and VASP agreed within 0.05 eV on a centre and 1 point on a share nine times in ten, but another choice of orbitals often changes a share by 10 to 60% of itself, and typically moves a centre by 0.1 eV, or by 0.3 for an early metal's d and 0.7 for a metal's p."}, "notes": ["Our DFT code projects the states on free atoms' orbitals, made orthogonal by Löwdin's method, and our own script averages over energy, so counts and shares are approximate.", "A shell's centre is the mean energy of the middle 80% of its filled states, over all its element's atoms, and its marks are the means around their 10% and 90% points. Its count includes its share of the bonds, so a formally empty shell has one too.", "Energies are from the valence-band top, and states are counted down to −12 eV. A shell may have gaps between its marks, so its centre is a mean and needn't be a level. Weight in a distant band can pull a mark far out, and the centre too.", "The shares of the highest filled and the lowest empty state are means over any states that are degenerate with them. Those within 0.3 eV can differ, since a flatter band nearby can outweigh that state.", "The rest of the states lies in shells that aren't named, such as most elements' outer s, or in no orbital, as between the atoms.", "The remaining notes are on the crystal's structure and ground state.", "In a crystal of molecules, the gap in r²SCAN+rVV10 was typically 35 to 45% narrower than by G₀W₀ in our tests."], "caution": "Some of these results are doubtful; see the notes after them.", "values": {"filled_shells": {"C 2p": {"electrons_per_atom": 2.3, "centre_eV": -5.68, "lower_mark_eV": -9.5, "upper_mark_eV": -2.3}, "H 1s": {"electrons_per_atom": 0.6, "centre_eV": -5.89, "lower_mark_eV": -9.8, "upper_mark_eV": -3.1}, "O 2p": {"electrons_per_atom": 4.5, "centre_eV": -3.48, "lower_mark_eV": -7.4, "upper_mark_eV": -0.9}, "N 2p": {"electrons_per_atom": 3.9, "centre_eV": -5.18, "lower_mark_eV": -10.5, "upper_mark_eV": -0.9}, "F 2p": {"electrons_per_atom": 5.1, "centre_eV": -5.83, "lower_mark_eV": -9.4, "upper_mark_eV": -4.1}}, "shares_within_0.3_eV_of_the_valence_band_top_percent": {"N 2p": 55, "C 2p": 39, "O 2p": 4, "H 1s": 1, "the rest": 1}, "shares_within_0.3_eV_of_the_conduction_band_bottom_percent": {"C 2p": 60, "N 2p": 23, "O 2p": 8, "H 1s": 5, "the rest": 4}, "shares_of_the_highest_filled_state_percent": {"N 2p": 60, "C 2p": 37, "O 2p": 2, "H 1s": 1, "the rest": 1}, "shares_of_the_lowest_empty_state_percent": {"C 2p": 61, "N 2p": 23, "H 1s": 7, "O 2p": 5, "the rest": 4}}, "structure": {"cell": {"a": 4.751, "b": 10.64, "c": 10.865, "alpha": 107.39, "beta": 96.93, "gamma": 98.84}, "sites": [["C", "2i", -0.0074, 0.0801, 0.3252], ["C", "2i", 0.0854, 0.6908, 0.9213], ["C", "2i", 0.1221, 0.5416, 0.7149], ["C", "2i", 0.1438, 0.4006, 0.0724], ["C", "2i", 0.2041, 0.8237, 0.0222], ["C", "2i", 0.2204, 0.1906, 0.3058], ["C", "2i", 0.2285, 0.5212, 0.1792], ["C", "2i", 0.4511, 0.2687, 0.7155], ["H", "2i", 0.1126, 0.832, 0.1106], ["H", "2i", 0.1522, 0.9038, 0.9852], ["H", "2i", 0.1917, 0.4293, 0.5403], ["H", "2i", 0.256, 0.3827, -0.0101], ["H", "2i", 0.2505, 0.2199, 0.7342], ["H", "2i", 0.3923, 0.7294, 0.8079], ["H", "2i", 0.388, 0.7945, 0.2894], ["H", "2i", 0.4291, 0.588, 0.6095], ["H", "2i", 0.4394, 0.8403, 0.0463], ["H", "2i", 0.4153, 0.2918, 0.6247], ["O", "2i", 0.278, 0.3001, 0.3969], ["O", "2i", 0.3236, 0.1571, 0.2037], ["O", "2i", 0.4537, 0.6091, 0.1738], ["N", "2i", 0.0993, 0.5508, 0.2818], ["N", "2i", 0.2155, 0.6607, 0.8144], ["N", "2i", 0.2567, 0.5185, 0.6139], ["F", "2i", 0.1748, 0.87, 0.5896], ["F", "2i", 0.1281, 0.996, 0.371], ["F", "2i", 0.1828, 0.9952, 0.7883]], "relaxed_in": "r²SCAN+rVV10", "starting_structure": "a measured one from the Crystallography Open Database"}, "ground_state": {"method": "r²SCAN+rVV10", "program": "our DFT code", "energy_above_hull_meV_per_atom": 228, "magnetic_order": "none"}, "notes_on_the_results": {"notes": ["What a shell has below the lowest energy that is counted, as in the 2s bands of N, O and F, is left out, so its count can be short. That limit may run through a band here, so the marks and centres of N 2p may depend on it.", "The remaining notes are on the crystal's structure and ground state.", "Its volume ends 6% smaller than in the measured structure from which it began. The calculation leaves out thermal and zero-point expansion."]}, "run_times": {"this_property": ["Our DFT code, r²SCAN+rVV10 single point with density of states (54 atoms, 54 k-points, 432-point k-mesh for the density of states): 92 s on 16 vCPUs (AMD EPYC)."]}}